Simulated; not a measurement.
{"material": "amorphous SiO₂/largely crystalline HfO₂ with an oxide layer of 50% Ge and 50% La, at 3.6×10¹⁴ cations/cm²", "family": "thinner and thicker dipole layers between amorphous silica and largely crystalline hafnia", "design": {"dopant": "La", "codopant": "Ge", "share": 50, "cations": 4}, "added_cations_1e14_per_cm2": {"Ge": 1.81, "La": 1.81}, "method": "Learned potentials made this structure. NEP89 quenched the two films, and PET-MAD relaxed them, and then, with every mass set to 25 u, melted the middle of the stack at 5000 K, held it at 3200 K for 4.5 ps, cooled it to 1400 K in 9 ps and then to 100 K, and relaxed it. r²SCAN at 500 eV (PAW, Γ point, dipole correction) then relaxed it for up to 12 steps, towards 0.12 eV/Å. Atoms tagged 0 stayed where the potentials put them, and those tagged 2 moved as one body. The undoped stacks' and crystalline oxides' values were calculated beforehand in the DFT code, with the same PAW files. A threshold shift is the vacuum step of a blank, which is the same stack with a layer of HfO₂, less this stack's. The blank's layer has as many cations as this one. What HSE06 adds to the blank is taken from a blank with eight. No cell was tested for whether bonds still join the silica to the hafnia.", "check_against_measurements": "At this dose the method failed its check. With La, Al and Y, mean shifts from the blank were 0.165 V off, where predicting no shift gives 0.166, though the three came out in the measured order. From the stack with no layer, which wasn't the check's zero, they were 0.05 V off. The measured values were interpolated or scaled from other doses, and the other elements and quantities are unchecked at this one. No measured shift was compared for Ge. Measured with La alone, in other stacks: −55 mV for each 10¹⁴/cm² (Suarez-Segovia et al., IEEE Electron Device Letters), and −0.35 V from a cap of unknown dose (Sato et al., VLSI Symposium 2008).", "limits": "There is no silicon channel, gate metal or fixed charge, and the layer was put at the interface by hand. The potentials have no explicit long-range electrostatics. PET-MAD's energies favour large dipoles more than r²SCAN's do, so it probably exaggerates differences between layers. The slab's free faces can set its gap. The melt's height is fixed by an assumed volume for each oxide, which the added thickness mostly repeats.", "note": "This is one small glass. Its step scatters from glass to glass by 0.6 to 1.2 V, depending on the layer, so only the mean of many is a prediction. A state's shares are as the DFT code divides it among the atoms, and another division would give other shares.", "zero_of_the_shifts": "The blank only adds HfO₂ to HfO₂, which should shift nothing, yet its vacuum step lies 0.21 ± 0.05 V from that of the stack with no layer, for an unknown cause. So the zero of these shifts is unsure by about that much, and those from the blank were mostly more negative than the measured ones.", "threshold_shift_of_all_cells_V": {"mean": -0.225, "standard_error": 0.069, "cells": 127, "mean_from_the_stack_with_no_layer": -0.007}, "r2SCAN": {"vacuum_step_hafnia_less_silica_eV": -1.406, "slab_gap_eV": 4.398, "highest_filled_state_shares": {"O": 0.95, "Si": 0.0, "Hf": 0.04, "La": 0.0, "Ge": 0.0}, "lowest_empty_state_shares": {"O": 0.47, "Si": 0.0, "Hf": 0.51, "La": 0.02, "Ge": 0.0}, "threshold_shift_V": -0.965, "largest_force_left_eV_per_angstrom": 0.08, "dopants": {"Ge": {"effective_coordination_number": 3.98, "oxygen_bond_angstrom": 1.746, "share_of_its_oxygens_on_Si": 0.5, "share_of_its_oxygens_on_Hf": 0.5}, "La": {"effective_coordination_number": 6.0, "oxygen_bond_angstrom": 2.489, "share_of_its_oxygens_on_Si": 0.75, "share_of_its_oxygens_on_Hf": 0.67}}, "Si_O_Si_bridges": 40, "oxygens_on_one_Si": 16, "O_O_bonds": 0}, "structure_from_the_learned_potentials": {"cell_angstrom": [10.5, 10.5, 29.0], "elements": "O O Si O Si Si Si O O O O Si O O O O O O O Si O Si O Si O Si Si O O Si O Si O O O O O Si O O Si O Si Si O O Si O O O O Si Si O O O Si O Si O O O O O O O O Si O Si Si O O O O O Hf O O Hf Hf Hf O O Hf O O O O O Hf O O Hf Hf Hf Hf O O O O O Hf O Hf O O O Hf O O O O O O O Hf Hf Hf Hf Hf O Hf Hf O O O O O O Hf O O Hf O O O Hf O O Hf O O O O La O Ge O O La O Ge O O", "tags": "10101110010010010110101010010010010000111011101000000100111001110110001011212111111121122221121212111121122121122222111111212111111121111221111111111111111", "positions_angstrom": [[3.912, 1.569, 10.338], [4.858, 1.587, 7.945], [5.074, 7.03, 9.815], [4.294, 5.002, 7.023], [8.349, 2.715, 16.012], [4.671, 2.841, 11.076], [2.259, 6.589, 15.725], [9.667, 4.363, 6.427], [8.791, 8.791, 8.571], [0.334, 0.365, 14.804], [9.619, 6.216, 8.091], [8.195, 3.984, 7.048], [1.836, 6.042, 11.454], [8.882, 0.385, 5.476], [7.023, 5.058, 6.692], [9.756, 0.999, 12.48], [2.601, 3.229, 6.211], [4.475, 6.362, 11.18], [8.145, 2.433, 11.007], [2.325, 1.642, 6.312], [3.516, 5.249, 13.42], [7.65, 1.052, 6.322], [1.168, 5.56, 15.062], [9.894, 7.629, 8.827], [5.85, 0.654, 14.351], [5.708, 5.776, 7.28], [1.197, 8.036, 6.551], [7.846, 9.563, 14.713], [0.794, 8.129, 8.149], [0.125, 5.529, 6.997], [5.86, 8.374, 10.334], [8.999, 10.402, 8.576], [2.305, 1.253, 7.915], [7.564, 5.91, 13.485], [0.942, 1.291, 5.569], [7.701, 0.554, 7.874], [5.988, 5.991, 8.867], [3.509, 1.893, 8.822], [7.441, 10.331, 11.526], [7.953, 7.667, 11.577], [3.276, 5.404, 11.841], [0.524, 9.231, 5.699], [6.832, 8.82, 11.563], [6.282, 9.629, 14.395], [8.043, 5.057, 10.946], [8.339, 3.732, 8.645], [0.616, 7.081, 11.72], [3.242, 3.494, 8.831], [4.696, 9.592, 7.388], [5.389, 7.23, 6.618], [7.774, 2.646, 6.269], [4.857, 0.524, 6.687], [4.173, 8.086, 7.296], [5.963, 3.454, 10.248], [3.883, 7.493, 8.789], [3.593, 0.827, 5.703], [7.593, 3.695, 10.151], [10.097, 6.063, 18.637], [8.332, 6.171, 12.097], [1.544, 5.079, 7.657], [6.196, 0.616, 5.788], [8.931, 2.644, 14.496], [3.511, 3.946, 11.238], [10.304, 7.406, 10.362], [0.556, 6.672, 5.93], [9.416, 0.41, 10.02], [1.167, 8.427, 12.419], [10.387, 0.167, 6.056], [2.803, 8.039, 6.435], [2.924, 4.26, 7.426], [8.646, 0.939, 11.32], [10.269, 0.291, 7.666], [5.076, 2.688, 20.106], [8.5, 1.169, 20.729], [6.096, 4.503, 21.7], [6.762, 2.856, 16.186], [1.821, 6.249, 22.677], [5.025, 6.236, 20.138], [3.108, 0.215, 13.663], [1.61, 6.546, 18.996], [5.752, 6.075, 17.814], [1.699, 9.319, 14.103], [7.417, 6.036, 18.96], [8.46, 7.827, 20.702], [9.506, 1.0, 22.455], [7.47, 2.708, 18.921], [2.638, 2.728, 20.823], [6.094, 1.002, 21.708], [8.292, 2.75, 22.802], [3.15, 8.001, 22.639], [6.984, 6.255, 21.082], [6.009, 8.75, 12.994], [0.632, 0.905, 19.417], [1.821, 9.746, 22.681], [4.086, 8.041, 20.796], [6.984, 2.752, 21.083], [1.723, 2.656, 18.803], [8.29, 6.245, 22.797], [5.462, 7.979, 18.014], [2.35, 4.601, 19.177], [10.164, 9.823, 17.806], [0.54, 8.231, 19.518], [9.508, 4.501, 22.442], [0.08, 8.342, 14.969], [5.743, 2.527, 17.838], [3.146, 0.999, 22.628], [0.069, 2.743, 21.739], [5.318, 8.834, 15.429], [6.984, 9.753, 21.086], [8.488, 4.457, 20.701], [4.887, 4.29, 18.127], [8.289, 9.747, 22.808], [0.068, 6.248, 21.741], [0.068, 9.746, 21.75], [6.093, 8.002, 21.709], [0.781, 4.496, 23.515], [3.954, 4.491, 20.675], [4.042, 0.968, 20.791], [9.438, 9.662, 15.878], [8.909, 4.5, 18.672], [2.427, 3.833, 15.178], [8.934, 4.131, 16.638], [9.506, 8.001, 22.451], [9.168, 8.123, 18.751], [3.148, 4.502, 22.627], [7.98, 9.802, 19.202], [3.09, 1.049, 18.916], [2.603, 9.784, 20.821], [8.856, 1.322, 16.753], [4.004, 2.64, 15.026], [4.502, 9.456, 17.199], [5.083, 9.772, 20.207], [0.78, 1.001, 23.524], [9.227, 1.021, 18.8], [2.545, 9.792, 16.908], [3.074, 8.126, 18.978], [1.603, 7.06, 17.1], [1.82, 2.748, 22.675], [0.78, 7.995, 23.522], [5.428, 0.615, 17.53], [1.734, 9.802, 18.753], [6.614, 6.007, 16.08], [10.179, 3.005, 18.82], [2.637, 6.356, 20.854], [5.104, 2.265, 12.498], [9.247, 6.202, 15.261], [1.198, 2.906, 13.865], [10.371, 1.819, 13.901], [1.859, 3.046, 16.873], [8.727, 7.914, 16.809], [5.29, 6.49, 14.327], [3.574, 5.636, 16.012], [4.367, 1.424, 13.857], [9.923, 6.289, 12.579], [2.81, 7.794, 14.775]]}, "structure_after_r2SCAN": {"cell_angstrom": [10.5, 10.5, 29.0], "elements": "O O Si O Si Si Si O O O O Si O O O O O O O Si O Si O Si O Si Si O O Si O Si O O O O O Si O O Si O Si Si O O Si O O O O Si Si O O O Si O Si O O O O O O O O Si O Si Si O O O O O Hf O O Hf Hf Hf O O Hf O O O O O Hf O O Hf Hf Hf Hf O O O O O Hf O Hf O O O Hf O O O O O O O Hf Hf Hf Hf Hf O Hf Hf O O O O O O Hf O O Hf O O O Hf O O Hf O O O O La O Ge O O La O Ge O O", "tags": "10101110010010010110101010010010010000111011101000000100111001110110001011212111111121122221121212111121122121122222111111212111111121111221111111111111111", "positions_angstrom": [[3.887, 1.498, 10.318], [4.858, 1.587, 7.945], [5.06, 7.004, 9.818], [4.294, 5.002, 7.023], [8.417, 2.481, 16.212], [4.703, 2.697, 11.105], [2.288, 6.347, 15.838], [9.667, 4.363, 6.427], [8.791, 8.791, 8.571], [0.325, 0.121, 14.855], [9.619, 6.216, 8.091], [8.195, 3.984, 7.048], [1.819, 5.868, 11.366], [8.882, 0.385, 5.476], [7.023, 5.058, 6.692], [9.734, 0.904, 12.528], [2.601, 3.229, 6.211], [4.446, 6.262, 11.119], [8.167, 2.352, 10.998], [2.325, 1.642, 6.312], [3.507, 5.286, 13.397], [7.65, 1.052, 6.322], [1.138, 5.341, 15.241], [9.894, 7.629, 8.827], [5.863, 0.479, 14.439], [5.708, 5.776, 7.28], [1.197, 8.036, 6.551], [7.88, 9.407, 14.942], [0.794, 8.129, 8.149], [0.125, 5.529, 6.997], [5.841, 8.317, 10.416], [8.999, 10.402, 8.576], [2.305, 1.253, 7.915], [7.582, 5.806, 13.519], [0.942, 1.291, 5.569], [7.701, 0.554, 7.874], [5.988, 5.991, 8.867], [3.509, 1.893, 8.822], [7.456, 10.233, 11.56], [7.964, 7.564, 11.597], [3.281, 5.31, 11.819], [0.524, 9.231, 5.699], [6.85, 8.724, 11.63], [6.332, 9.464, 14.525], [8.008, 4.97, 10.968], [8.339, 3.732, 8.645], [0.625, 6.923, 11.687], [3.242, 3.494, 8.831], [4.696, 9.592, 7.388], [5.389, 7.23, 6.618], [7.774, 2.646, 6.269], [4.857, 0.524, 6.687], [4.173, 8.086, 7.296], [5.972, 3.341, 10.262], [3.883, 7.493, 8.789], [3.593, 0.827, 5.703], [7.597, 3.614, 10.154], [10.303, 5.814, 18.855], [8.333, 6.068, 12.119], [1.544, 5.079, 7.657], [6.196, 0.616, 5.788], [8.927, 2.409, 14.673], [3.566, 3.808, 11.338], [10.32, 7.379, 10.359], [0.556, 6.672, 5.93], [9.424, 0.354, 10.037], [1.209, 8.204, 12.483], [10.387, 0.167, 6.056], [2.803, 8.039, 6.435], [2.924, 4.26, 7.426], [8.646, 0.856, 11.347], [10.269, 0.291, 7.666], [5.251, 2.484, 20.303], [8.681, 0.95, 20.933], [6.276, 4.292, 21.903], [6.835, 2.58, 16.412], [2.002, 6.038, 22.88], [5.22, 6.024, 20.335], [3.14, -0.033, 13.713], [1.801, 6.32, 19.177], [5.995, 5.855, 17.961], [1.714, 9.082, 14.163], [7.636, 5.864, 19.138], [8.642, 7.61, 20.908], [9.687, 0.79, 22.658], [7.637, 2.472, 19.134], [2.818, 2.525, 21.037], [6.275, 0.792, 21.91], [8.473, 2.54, 23.004], [3.331, 7.79, 22.841], [7.164, 6.044, 21.285], [6.099, 8.618, 13.099], [0.792, 0.687, 19.624], [2.002, 9.536, 22.883], [4.265, 7.828, 20.996], [7.165, 2.541, 21.285], [1.897, 2.442, 19.006], [8.471, 6.034, 23.0], [5.581, 7.722, 18.126], [2.56, 4.378, 19.356], [10.297, 9.594, 17.987], [0.709, 8.003, 19.705], [9.688, 4.29, 22.645], [0.114, 8.12, 15.098], [5.869, 2.276, 18.094], [3.327, 0.788, 22.831], [0.25, 2.532, 21.941], [5.36, 8.641, 15.535], [7.165, 9.542, 21.288], [8.662, 4.247, 20.895], [5.1, 4.095, 18.26], [8.47, 9.536, 23.01], [0.249, 6.038, 21.944], [0.249, 9.536, 21.953], [6.274, 7.792, 21.912], [0.962, 4.285, 23.717], [4.133, 4.294, 20.896], [4.213, 0.751, 20.998], [9.51, 9.434, 16.066], [9.095, 4.272, 18.862], [2.415, 3.585, 15.34], [8.998, 3.905, 16.834], [9.687, 7.79, 22.653], [9.335, 7.875, 18.942], [3.329, 4.292, 22.829], [8.152, 9.572, 19.415], [3.269, 0.856, 19.123], [2.784, 9.577, 21.029], [8.996, 1.116, 16.953], [3.981, 2.484, 14.913], [4.615, 9.223, 17.351], [5.266, 9.556, 20.413], [0.961, 0.79, 23.727], [9.392, 0.797, 18.993], [2.661, 9.596, 17.124], [3.248, 7.929, 19.177], [1.799, 6.808, 17.289], [2.001, 2.537, 22.878], [0.96, 7.784, 23.725], [5.571, 0.36, 17.699], [1.877, 9.585, 18.953], [6.73, 5.8, 16.169], [10.364, 2.795, 19.008], [2.824, 6.133, 21.059], [5.157, 1.992, 12.466], [9.225, 5.996, 15.343], [1.15, 2.708, 14.024], [10.344, 1.604, 14.006], [2.007, 2.765, 17.058], [8.851, 7.674, 17.002], [5.299, 6.304, 14.421], [3.573, 5.33, 16.016], [4.387, 1.199, 13.842], [9.934, 6.133, 12.543], [2.811, 7.592, 14.922]]}, "run_times": ["melt and quench of 2 cells with the learned potential PET-MAD, 64 runs (155 atoms): 2,180 to 5,433 s each on 4 vCPUs (AMD EPYC, Intel Xeon).", "r²SCAN relaxation, 128 runs (155 atoms): 104 to 811 s each on 16 vCPUs (AMD EPYC, Intel Xeon).", "HSE06 single point, 4 runs (155 atoms): 494 to 588 s each on 16 vCPUs (AMD EPYC)."]}